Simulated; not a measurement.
{"formula": "BaLaPdS3", "space_group": "Cmcm", "property": "plasma frequency and Fermi velocity", "method": {"name": "r²SCAN+rVV10", "program": "The DFT code and BoltzTraP2 26.3.1", "known_error": "In our tests on 28 metals, its plasma frequencies missed the measured ones by 13% in the median and were mostly too high, most of all in the magnets Fe and FeSn, at 1.7 and 2.6 times the measured."}, "notes": ["BoltzTraP2 interpolated the bands from 144 irreducible k-points. The sums over the Fermi surface are at 300 K, without spin–orbit coupling. The plasma frequency is Drude's, unscreened. All electrons are taken to have one mean free path λ, which isn't calculated. Correlations that make electrons heavier are left out."], "caution": "The crystal's structure or ground state is in some doubt; see the notes after the results.", "structure": {"cell": {"a": 4.109, "b": 13.612, "c": 10.742}, "sites": [["Ba", "4c", 0, 0.2528, 0.25], ["La", "4a", 0, 0, 0], ["Pd", "4c", 0, 0.521, 0.25], ["S", "4c", 0, 0.9272, 0.25], ["S", "8f", 0, 0.3599, 0.5709]], "relaxed_in": "r²SCAN+rVV10", "starting_structure": "a calculated one from the Alexandria database"}, "values": {"plasma_frequency_eV": 1.84, "rms_fermi_velocity_1e5_m_per_s": 2.17, "resistivity_times_mean_free_path_1e-16_ohm_m2": 33.4, "lowest_plasma_frequency_eV": 1.06, "highest_plasma_frequency_eV": 2.72, "resistivity_times_mean_free_path_along_best_axis_1e-16_ohm_m2": 16.4, "resistivity_times_mean_free_path_along_worst_axis_1e-16_ohm_m2": 87.6}, "ground_state": {"method": "r²SCAN+rVV10", "program": "dft", "energy_above_hull_meV_per_atom": 95, "magnetic_order": "none", "kind_of_order_is_decided_in_this_method": false}, "notes_on_the_results": {"notes": ["The plasma frequency is 2.72 eV along a, 1.29 along b and 1.06 along c, with a root mean square of 1.84. On their own k-mesh, these sums have 0.69 states per eV and atom at the Fermi level.", "The resistivity times λ is 16.4 × 10⁻¹⁶ Ω m² along a, 58.3 along b and 87.6 along c, with a harmonic mean of 33.4.", "The remaining notes are on the crystal's structure and ground state.", "The magnetic order is undecided, since the lowest states are too close to rank with confidence."]}, "run_times": {"this_property": ["r²SCAN+rVV10 single point with band energies, 3 runs (12 atoms, 180 k-points): from 17 s (bands at 66 k-points) to 46 s (bands at 320 k-points) on 16 vCPUs (Intel Xeon), summing to 85 s.", "BoltzTraP2, band interpolation and Boltzmann transport, 2 runs (12 atoms, 6 bands): 4 s (66 irreducible k-points) and 4 s (144 irreducible k-points) on 4 vCPUs (AMD EPYC).", "Together these used 23 vCPU-minutes."]}}